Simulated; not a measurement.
{"formula": "CuTa2F12", "space_group": "P-1", "property": "electronic permittivity and Born charges", "method": {"name": "HSE06 perturbation theory, with the ions held, on the structure from r²SCAN+rVV10, in its magnetic order", "program": "dft", "known_error": "In our tests of HSE06 on 15 magnetic insulators, beside four in which it gave no value or didn't finish, the electronic permittivity was typically 6% from the measured one, and no crystal's mean error was much over 10%, except in two compounds of Eu, whose values were 20 and 51% too high, but no tested crystal was made of layers or chains."}, "notes": ["The indices and the reflectance, at normal incidence, hold well below the gap and above the vibrations, and the polarisability is by Clausius and Mossotti's relation. A single permittivity is a mean over directions, and the single index and the reflectance follow from the mean electronic permittivity. The principal indices are listed lowest first, and the birefringence is their spread.", "Tensors have x along a and y in the plane of a and b, and a Born tensor is that of the atom at its site's listed position, with a row for each direction of the field. An element's sites are numbered in the structure's order.", "The structure's stability wasn't tested in HSE06.", "The values leave out spin–orbit coupling.", "The remaining notes are on the crystal's structure and ground state.", "Without a U, the gap in r²SCAN+rVV10 of a compound with moments on an open d shell can be several times too narrow.", "r²SCAN+rVV10 can choose the wrong magnetic order, or give one to a crystal that really has none."], "caution": "Some of these results are doubtful; see the notes after them.", "structure": {"cell": {"a": 4.951, "b": 5.317, "c": 8.668, "alpha": 75.48, "beta": 87.96, "gamma": 62.98}, "sites": [["Cu", "1a", 0, 0, 0], ["Ta", "2i", 0.2236, 0.5142, 0.728], ["F", "2i", 0.1943, 0.2554, 0.2778], ["F", "2i", 0.1874, 0.2486, 0.9313], ["F", "2i", 0.1938, 0.2623, 0.6244], ["F", "2i", 0.2497, 0.7437, 0.8729], ["F", "2i", 0.29, 0.7452, 0.5494], ["F", "2i", 0.3496, 0.7205, 0.2055]], "relaxed_in": "r²SCAN+rVV10", "starting_structure": "a guess, made by putting other elements into another crystal's structure, and relaxing or resizing it with learned potentials"}, "values": {"electronic_permittivity": 2.27, "refractive_index": 1.51, "principal_refractive_indices": [1.493, 1.513, 1.514], "birefringence": 0.022, "reflectance_below_the_gap": 0.041, "electronic_polarisability_Å3_per_formula_unit": 13.9, "electronic_permittivity_tensor": [[2.28, 0.01, -0.03], [0.01, 2.28, 0.02], [-0.03, 0.02, 2.25]], "born_charges_e": [{"site": "Cu", "mean": 2.37, "tensor": [[2.25, 0.17, 0.12], [0.06, 2.62, 0.02], [-0.4, 0.02, 2.24]]}, {"site": "Ta", "mean": 5.26, "tensor": [[5.34, -0.03, -0.27], [0.09, 5.17, 0.06], [0.13, 0.09, 5.27]]}, {"site": "F1", "mean": -0.97, "tensor": [[-1.39, 0.56, 0.02], [0.56, -0.98, -0.03], [-0.07, 0.04, -0.55]]}, {"site": "F2", "mean": -1.16, "tensor": [[-1.13, -0.46, 0.62], [-0.43, -0.96, 0.52], [0.55, 0.49, -1.4]]}, {"site": "F3", "mean": -0.97, "tensor": [[-0.77, -0.4, -0.24], [-0.45, -1.24, -0.42], [-0.31, -0.49, -0.9]]}, {"site": "F4", "mean": -1.18, "tensor": [[-0.72, -0.21, -0.19], [-0.21, -1.63, -0.82], [-0.16, -0.76, -1.18]]}, {"site": "F5", "mean": -0.98, "tensor": [[-0.8, -0.2, 0.51], [-0.21, -0.69, 0.35], [0.49, 0.35, -1.46]]}, {"site": "F6", "mean": -1.18, "tensor": [[-1.66, 0.65, -0.5], [0.61, -0.98, 0.34], [-0.42, 0.28, -0.89]]}]}, "ground_state": {"method": "r²SCAN+rVV10", "program": "dft", "energy_above_hull_meV_per_atom": 0, "magnetic_order": "ferromagnetic", "kind_of_order_is_decided_in_this_method": false}, "notes_on_the_results": {"notes": ["Light that passes straight through the layers has indices of 1.506 and 1.514, which differ by 0.007.", "Where the gap without exact exchange is narrow or closed, as it is here, HSE06's electronic permittivity can be far off.", "The remaining notes are on the crystal's structure and ground state.", "The magnetic order is undecided, since the lowest states are too close to rank with confidence."]}, "run_times": {"this_property": ["HSE06 single point (15 atoms, 48 k-points, spin-polarised): 44 s on 16 vCPUs (AMD EPYC).", "HSE06 DFPT permittivity and Born charges with their ground state (15 atoms, 48 k-points, further k-points of its own for the field's response, spin-polarised): 5.0 min on 32 vCPUs (AMD EPYC).", "Together these used 2.9 vCPU-hours."]}}